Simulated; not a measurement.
{"formula": "Hf3Ni3Sb4", "space_group": "I-43d", "property": "Mössbauer parameters", "of": {"nucleus": "121Sb"}, "method": {"name": "r²SCAN", "program": "dft", "known_error": "In our tests its isomer shifts missed 16 measured ones by 0.5 mm/s on average, and its quadrupole couplings missed 83 measured ones of various elements, three of them Sb's, by 10% in the median."}, "notes": ["The parameters are for atoms at rest. Velocities are for the γ ray of 37.13 keV. The coupling is eQVzz, for the ground level's tabulated quadrupole moment Q of −543 mb (Stone, IAEA, INDC(NDS)-0833, 2021).", "The isomer shift is against InSb, from the density at the nucleus by a straight line that is fitted to the measured shifts of 16 sites. In our tests that line put InSb itself at +0.47 mm/s, and not at zero. How well it ranks similar crystals hasn't been tested.", "Spin–orbit coupling is left out, which can move the gradients at and beside Hf and Sb. In our tests it moved some heavy elements' by next to nothing, and Bi's in Bi₂Se₃ by over half."], "caution": "The crystal's structure or ground state is in some doubt; see the notes after the results.", "values": {"sites": {"Sb": {"isomer_shift_mm_per_s": 1.86, "quadrupole_coupling_mm_per_s": 4.69, "Vzz_1e21_V_per_m2": -10.7, "asymmetry": 0, "Vzz_axis": "along ⟨111⟩"}}}, "structure": {"cell": {"a": 9.045}, "sites": [["Hf", "12a", 0.375, 0, 0.25], ["Ni", "12b", 0.875, 0, 0.25], ["Sb", "16c", 0.0818, 0.0818, 0.0818]], "relaxed_in": "r²SCAN", "starting_structure": "a calculated one from the Materials Project"}, "ground_state": {"method": "r²SCAN", "program": "dft", "energy_above_hull_meV_per_atom": 47, "magnetic_order": "none"}, "notes_on_the_results": {"notes": ["By Löwdin's projections, Sb's valence shell holds 1.54 s and 3.72 p electrons, of which the p orbital along the axis of Vzz holds 1.31 electrons, and the two across it 1.20 each on average. These counts move charge from anions to cations, so they compare only between sites with like neighbours, and to about 0.03 electron. In our tests an imbalance of under 0.2 electron followed the gradient poorly. In a few test crystals an s electron was worth about −19 mm/s of shift, and a p electron +1.", "The remaining notes are on the crystal's structure and ground state.", "Without spin–orbit coupling, a narrow gap in r²SCAN of a compound of Sb, Te, Hg or Tl can be too wide as well as too narrow."]}, "run_times": {"this_property": ["r²SCAN single point with electric field gradients (20 atoms, 5×5×5 k-mesh): 73 s on 4 vCPUs (Intel Xeon).", "r²SCAN single point (20 atoms, 5×5×5 k-mesh): 48 s on 4 vCPUs (AMD EPYC).", "Together these used 8.1 vCPU-minutes."]}}